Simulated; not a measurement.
{"formula": "NdScO3", "space_group": "Pnma", "property": "an insulator's optical gap, which is its quasiparticle gap less the exciton's binding", "method": {"name": "G₀W₀ with the Bethe–Salpeter equation, starting from the crystal as relaxed in r²SCAN", "program": "dft", "as_run": ["Optical gap by G₀W₀ and the Bethe–Salpeter equation, in the DFT code, from r²SCAN's states on its structure from r²SCAN. Spin–orbit coupling, phonons and the ions' screening are left out."], "by_quantity": ["optical gap: G₀W₀ and the Bethe–Salpeter equation, for the lowest exciton, which may be dark or indirect"], "in_general": "The lowest singlet exciton's binding energy is taken off G₀W₀'s gap from r²SCAN, which copper can make 1 eV too low. Spin–orbit coupling, phonons and the ions' screening are left out. The result missed 45 measured optical gaps above 3 eV by 0.4 eV on average, against HSE06's 0.8. It was 0.3 eV too high in d⁰ and f⁰ oxides under 5 eV, probably partly because our basis is incomplete, and averaged 0.3 too low above 5 eV. The DFT code calculates the quasiparticle levels and solves the equation. Our own scripts extrapolate both in k-points and basis, subtract the binding from the gap, and use the Wannier–Mott formula for an exciton that is too wide.", "caveats": ["No parameter was fitted to measurement, but r²SCAN is G₀W₀'s usual start here because it came nearest to measured gaps in tests, which may have included this crystal.", "Our PAW files hold the 4f electrons of Nd in the core, as those of a trivalent ion, so its 4f moments and levels are left out unless a method treats that shell by name."]}, "notes": ["Optical gap by G₀W₀ and the Bethe–Salpeter equation, in the DFT code, from r²SCAN's states on its structure from r²SCAN. Spin–orbit coupling, phonons and the ions' screening are left out.", "The 4f electrons of Nd are held in the core, so this is the gap between the other bands, and any 4f level inside it is missed. There is no harder PAW file with that core, so every run has the usual one for Nd."], "structure": {"cell": {"a": 5.8, "b": 8.02, "c": 5.579}, "sites": [["Nd", "4c", 0.0562, 0.25, 0.4844], ["Sc", "4a", 0, 0, 0], ["O", "4c", 0.4602, 0.25, 0.6081], ["O", "8d", 0.2002, 0.5572, 0.6991]], "relaxed_in": "r²SCAN", "starting_structure": "a measured one from the Crystallography Open Database"}, "values": {"optical_gap_by_G₀W₀_and_the_Bethe–Salpeter_equation_in_eV": 6.26, "energy_of_the_lowest_direct_exciton_by_G₀W₀_and_the_Bethe–Salpeter_equation_in_eV": 6.26, "excess_of_the_least_direct_gap_over_the_band_gap_by_G₀W₀_before_the_exciton_in_eV": 0, "binding_energy_of_the_exciton_that_the_optical_gap_counts_in_eV": 0.63, "band_gap_by_G₀W₀_before_the_exciton_in_eV": 6.89, "is_found_to_have_a_dark_or_weak_lowest_exciton_with_no_bright_line_within_0.4_eV_(counted_as_no_if_its_brightness_isn't_calculated)": false}, "notes_on_the_results": {"notes": ["Band gap by G₀W₀: 6.89 eV, direct, at Γ. Other k-points, in another valley or along a flat band, lie so near an edge in energy that whether the gap is direct is too close to tell. Taken at face value, the conduction band is 0.05 eV higher at a point near k = (0.2, 0, 0.2) than at Γ. Here k is in the reciprocal axes of the conventional cell.", "On r²SCAN's bands, all moved by one shift, the equation binds the lowest singlet exciton by 0.64 eV below the least direct gap, with an electronic permittivity of 4.20 in the random-phase approximation, after numerical corrections to the 0.62 and 0.61 eV that meshes of 54 and 90 k-points give. G₀W₀'s own levels, by a run on a coarse mesh, hardly change that.", "The lowest singlet is bright.", "Optical gap: 6.26 eV, with a numerical error of about 0.08 eV."], "on_the_method": {"uncertainty_of_the_calculation": {"optical gap": "0.08 eV"}}}, "run_times": {"this_calculation": ["G₀W₀@r²SCAN quasiparticle energies with their ground state, 4 runs (20 atoms): from 1.7 min (2 k-points, 669 bands, 100 eV screening cutoff) to 8.1 min (2 k-points, 1,329 bands, 165 eV screening cutoff) on 4 vCPUs (Intel Xeon), summing to 21 min.", "G₀W₀@r²SCAN quasiparticle energies with their ground state, 2 runs (20 atoms): 6.1 min (2 k-points, 2,550 bands, 260 eV screening cutoff) and 15 min (32 k-points, 669 bands, 100 eV screening cutoff) on 16 vCPUs (AMD EPYC).", "r²SCAN single point with band energies (20 atoms, 36 k-points, bands at 6 k-points): 13 s on 4 vCPUs (Intel Xeon).", "r²SCAN single point with band energies, 2 runs (20 atoms, 150 k-points): 6 s (bands at 16 k-points) and 7 s (bands at 53 k-points) on 16 vCPUs (AMD EPYC).", "r²SCAN DFPT permittivity and Born charges with their ground state (20 atoms, 54 k-points, 96-point k-mesh for the field's response in a reduced basis): 85 s on 16 vCPUs (AMD EPYC).", "BSE@r²SCAN singlet and triplet excitons with their ground state and RPA screening, 4 runs (20 atoms, 20 valence and 12 conduction bands, 208 empty bands in the screening, 50 eV screening cutoff): from 22 s (24 k-points) to 5.0 min (90 k-points) on 16 vCPUs, summing to 7.0 min.", "BSE@r²SCAN singlet and triplet excitons with their ground state and RPA screening (20 atoms, 24 k-points, 36 valence and 47 conduction bands, 680 empty bands in the screening, 110 eV screening cutoff): 4.0 min on 32 vCPUs (Intel Xeon).", "BSE@G₀W₀@r²SCAN singlet exciton with its quasiparticle energies and ground state (20 atoms, 54 k-points, 20 valence and 12 conduction bands, 589 empty bands in the screening, 100 eV screening cutoff): 18 min on 16 vCPUs (AMD EPYC).", "Together these used 16 vCPU-hours."]}}